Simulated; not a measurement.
{"material": "amorphous Sb₁₇Ga₁₅S₆₈", "family": "chalcogenide glasses", "design": {"Ge": 0, "As": 0, "Sb": 17, "Si": 0, "Ga": 15, "chalcogens": {"S": 100}}, "nominal_atomic_percent": {"Sb": 17, "Ga": 15, "S": 68.0}, "method": "One small cell of this glass, which a learned potential quenched from the melt. r²SCAN-D3 in the DFT code relaxed the atoms without spin, in a cell whose volume the potential had set, and HSE06 was run on the result. A gap lies between a cell's highest filled and lowest empty levels at Γ. The gap without tail states leaves about four orbitals per hundred atoms out of each band. The formation energy is from the elements' crystals, with no correction. The quench is many orders of magnitude faster than any real melt's, and the glass has no hydrogen or pores, so a deposited film may be denser or lighter. This composition may crystallise or unmix when it is really melted. In tests r²SCAN-D3 lowered the potential's resting cells by 20 to 75 meV/atom, so the potential's structures are approximate. No glass with Sb and without Ge was compared with measurements. In such selenides this potential has given Sb four Se at 2.72 Å, where measured Ge–Ga–Sb–Se glasses have three at 2.58 Å, so this network may be its artefact.", "check_against_measurements": "None of these values has been checked against measurements.", "atoms_in_the_cell": {"Ga": 12, "S": 55, "Sb": 14}, "shows_crystalline_order": false, "formation_energy_ev_per_atom": -0.301, "relaxation": {"converged": true, "steps": 16, "energy_change_ev": -2.903, "largest_force_left_ev_per_angstrom": 0.042}, "structure_from_the_learned_potential": {"cubic_cell_side_angstrom": 12.731, "positions_angstrom": {"Ga": [[9.295, 2.795, 9.7], [4.949, 12.084, 4.229], [3.089, 12.039, 8.421], [7.825, 4.18, 6.789], [2.306, 11.195, 5.094], [0.436, 0.533, 3.102], [8.877, 10.717, 10.136], [9.528, 0.893, 2.841], [10.664, 2.397, 5.857], [0.716, 8.476, 0.355], [0.811, 5.354, 5.64], [9.515, 3.737, 0.383]], "S": [[6.666, 10.168, 10.667], [3.642, 3.253, 12.366], [6.28, 4.672, 0.356], [8.021, 5.325, 12.297], [5.756, 8.891, 8.074], [7.589, 1.387, 10.215], [0.195, 8.194, 2.549], [12.082, 11.331, 9.461], [5.315, 12.335, 8.418], [0.454, 3.791, 3.998], [9.841, 8.595, 10.198], [2.199, 8.251, 9.345], [8.217, 2.405, 1.77], [6.309, 5.686, 5.877], [9.813, 9.422, 4.496], [9.368, 0.758, 5.052], [10.741, 4.917, 1.916], [11.42, 0.762, 1.628], [8.793, 8.712, 6.09], [4.48, 1.449, 11.913], [8.387, 11.639, 2.408], [4.202, 5.467, 8.947], [2.176, 10.351, 7.172], [0.126, 2.01, 5.02], [0.071, 10.528, 12.483], [8.679, 11.665, 8.09], [0.71, 4.1, 7.554], [6.86, 8.646, 2.756], [6.752, 11.555, 5.477], [4.612, 3.705, 3.297], [11.245, 8.56, 8.723], [5.327, 0.42, 2.241], [3.318, 0.512, 5.278], [6.478, 10.277, 12.671], [2.452, 11.547, 10.603], [12.503, 6.757, 11.874], [3.892, 10.083, 3.848], [12.139, 7.11, 5.627], [6.783, 2.139, 6.671], [10.741, 2.885, 11.446], [3.439, 6.527, 12.421], [0.349, 11.217, 3.98], [2.958, 6.063, 5.205], [5.41, 7.219, 2.588], [1.947, 3.347, 11.268], [10.88, 1.795, 8.087], [12.315, 5.208, 8.828], [1.798, 1.155, 8.203], [3.003, 8.499, 0.058], [9.679, 4.361, 5.388], [1.133, 6.376, 2.54], [9.716, 11.976, 11.912], [2.018, 1.511, 1.835], [8.393, 4.731, 8.919], [9.707, 8.479, 0.591]], "Sb": [[10.972, 12.028, 7.423], [10.732, 10.692, 1.092], [3.756, 7.51, 7.645], [4.417, 4.107, 5.717], [0.713, 0.509, 10.294], [7.348, 12.592, 0.396], [10.596, 6.486, 7.382], [9.252, 7.612, 2.812], [0.144, 4.91, 0.763], [6.607, 5.011, 2.846], [3.372, 12.519, 0.839], [6.287, 9.196, 5.634], [2.142, 5.98, 10.352], [5.649, 1.962, 8.841]]}}, "structure_relaxed_by_dft": {"cubic_cell_side_angstrom": 12.731, "positions_angstrom": {"Ga": [[9.372, 3.007, 9.591], [5.114, 12.24, 4.327], [3.129, 11.863, 8.624], [7.887, 4.294, 6.693], [2.392, 11.418, 5.279], [0.411, 0.602, 3.217], [8.722, 10.181, 10.47], [9.537, 0.997, 2.846], [10.84, 2.387, 5.928], [0.749, 8.503, 0.311], [1.084, 5.529, 5.728], [9.439, 3.896, 0.245]], "S": [[6.683, 9.256, 11.174], [3.421, 3.298, 12.376], [6.141, 4.649, 12.73], [7.971, 5.55, 12.398], [5.518, 8.895, 7.712], [7.618, 1.711, 10.186], [0.68, 8.069, 2.531], [11.983, 11.113, 9.519], [5.348, 12.248, 8.778], [0.694, 4.018, 4.04], [9.874, 8.186, 10.326], [1.768, 8.209, 9.268], [8.205, 2.312, 1.478], [6.465, 5.73, 5.662], [9.948, 8.707, 4.301], [9.33, 1.038, 5.025], [10.664, 4.971, 1.947], [11.45, 0.862, 1.687], [8.901, 7.926, 5.86], [4.186, 1.478, 11.923], [8.423, 11.701, 2.397], [3.949, 5.558, 8.762], [2.253, 10.26, 7.22], [0.263, 2.202, 5.019], [0.185, 10.636, 0.0], [8.486, 11.165, 8.46], [0.966, 4.041, 7.462], [6.604, 8.791, 2.011], [6.88, 11.449, 5.468], [4.355, 4.003, 3.236], [11.135, 8.403, 8.789], [5.455, 0.619, 2.339], [3.523, 0.642, 5.404], [6.126, 9.964, 0.252], [2.433, 11.401, 10.821], [12.631, 6.629, 11.946], [3.939, 10.204, 3.943], [12.466, 7.295, 5.844], [6.573, 2.411, 6.541], [10.762, 3.138, 11.368], [3.494, 6.656, 12.241], [0.392, 11.386, 4.245], [3.092, 6.738, 5.447], [5.174, 7.351, 2.322], [1.753, 3.515, 11.196], [10.841, 1.751, 8.15], [12.684, 5.037, 8.882], [1.753, 0.904, 8.265], [2.965, 8.57, 12.42], [9.971, 4.482, 5.569], [1.571, 6.252, 2.44], [9.569, 11.841, 11.878], [2.028, 1.601, 1.995], [8.587, 4.999, 8.735], [10.014, 8.49, 0.649]], "Sb": [[10.636, 11.857, 7.646], [10.698, 10.897, 1.139], [3.464, 7.705, 7.667], [4.609, 4.153, 5.705], [0.643, 0.28, 10.318], [7.325, 0.067, 0.463], [10.639, 6.484, 7.165], [9.136, 7.225, 2.457], [0.187, 4.777, 0.908], [6.351, 5.091, 2.421], [3.384, 12.617, 1.076], [5.967, 9.256, 5.202], [1.978, 5.961, 10.301], [5.543, 1.913, 8.912]]}}, "run_times": ["a learned potential's quench at 0.5 K/ps in LAMMPS, 4 melts to a run, 4 runs (400 atoms): 7,440 to 7,480 s each on 4 vCPUs (AMD EPYC).", "a learned potential's quench of 6 small cells in LAMMPS (81 atoms): 302 s on 4 vCPUs (AMD EPYC).", "r²SCAN-D3 relaxation, 6 runs (81 atoms): 121 to 287 s each on 16 vCPUs (AMD EPYC, Intel Xeon).", "r²SCAN-D3 single point, 6 runs (81 atoms): 6 to 24 s each on 16 vCPUs (AMD EPYC, Intel Xeon).", "HSE06 single point, 6 runs (81 atoms): 19 to 46 s each on 16 vCPUs (AMD EPYC, Intel Xeon)."]}